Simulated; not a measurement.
{"formula": "La2Ti3O9", "space_group": "P2_1", "property": "orbital make-up of the electronic states", "method": {"name": "r²SCAN, with Löwdin's projections of the states", "program": "our DFT code", "known_error": "In our tests on 61 crystals, our DFT code and VASP agreed within 0.05 eV on a centre and 1 point on a share nine times in ten, but another choice of orbitals often changes a share by 10 to 60% of itself, and typically moves a centre by 0.1 eV, or by 0.3 for an early metal's d and 0.7 for a metal's p."}, "notes": ["Our DFT code projects the states on free atoms' orbitals, made orthogonal by Löwdin's method, and our own script averages over energy, so counts and shares are approximate.", "A shell's centre is the mean energy of the middle 80% of its filled states, over all its element's atoms, and its marks are the means around their 10% and 90% points. Its count includes its share of the bonds, so a formally empty shell has one too.", "What a shell has below the lowest energy that is counted, as in the 2s bands of N, O and F, is left out, so its count can be short.", "Energies are from the valence-band top, and states are counted down to −12 eV. A shell may have gaps between its marks, so its centre is a mean and needn't be a level. Weight in a distant band can pull a mark far out, and the centre too.", "The shares of the highest filled and the lowest empty state are means over any states that are degenerate with them. Those within 0.3 eV can differ, since a flatter band nearby can outweigh that state.", "The rest of the states lies in shells that aren't named, such as most elements' outer s, or in no orbital, as between the atoms. Most metals' empty p shells aren't projected on, so their neighbours' counts and shares take in part of that weight.", "The d shell of La is wide enough to take in part of the neighbours' states, so its weight in the filled states can be too high.", "The f shell of La is empty in the free atom, so its count is mixed in from other states, and its weight in the filled states depends much on the projection.", "The remaining notes are on the crystal's structure and ground state.", "In a wide-gap oxide of Ti, V, Nb, Ta, Mo or W, the gap in r²SCAN is typically 0 to 15% below the measured edge of absorption, by our tests."], "caution": "The crystal's structure or ground state is in some doubt; see the notes after the results.", "structure": {"cell": {"a": 8.483, "b": 5.816, "c": 8.754, "beta": 113.82}, "sites": [["La", "2a", 0.2023, 0, 0.0853], ["La", "2a", 0.1789, 0.5117, 0.7419], ["Ti", "2a", 0.0987, 0.4644, 0.3054], ["Ti", "2a", 0.4956, 0.7333, 0.4771], ["Ti", "2a", 0.5263, 0.4358, 0.1853], ["O", "2a", 0.0264, 0.3774, 0.458], ["O", "2a", -0.0048, 0.7453, 0.8542], ["O", "2a", -0.0085, 0.2241, 0.8067], ["O", "2a", 0.3126, 0.3708, 0.031], ["O", "2a", 0.3422, 0.4634, 0.3786], ["O", "2a", 0.3467, 0.9757, 0.3924], ["O", "2a", 0.3276, 0.8672, 0.9081], ["O", "2a", 0.4347, 0.2207, 0.7036], ["O", "2a", 0.4074, 0.704, 0.6656]], "relaxed_in": "r²SCAN", "starting_structure": "a calculated one from the Materials Project"}, "values": {"filled_shells": {"La 5d": {"electrons_per_atom": 1.1, "centre_eV": -2.23, "lower_mark_eV": -3.2, "upper_mark_eV": -0.9}, "La 4f": {"electrons_per_atom": 0.2, "centre_eV": -1.33, "lower_mark_eV": -2.6, "upper_mark_eV": -0.4}, "Ti 3d": {"electrons_per_atom": 2.0, "centre_eV": -2.52, "lower_mark_eV": -3.9, "upper_mark_eV": -1.1}, "O 2p": {"electrons_per_atom": 4.8, "centre_eV": -1.77, "lower_mark_eV": -3.5, "upper_mark_eV": -0.4}}, "shares_within_0.3_eV_of_the_valence_band_top_percent": {"O 2p": 93, "Ti 3d": 3, "La 5d": 1, "La 4f": 1, "the rest": 2}, "shares_within_0.3_eV_of_the_conduction_band_bottom_percent": {"Ti 3d": 80, "O 2p": 14, "La 5d": 2, "La 4f": 1, "the rest": 3}, "shares_of_the_highest_filled_state_percent": {"O 2p": 93, "Ti 3d": 4, "La 5d": 1, "La 4f": 1, "the rest": 2}, "shares_of_the_lowest_empty_state_percent": {"Ti 3d": 81, "O 2p": 13, "La 5d": 2, "La 4f": 1, "the rest": 4}}, "ground_state": {"method": "r²SCAN", "program": "our DFT code", "energy_above_hull_meV_per_atom": 90, "magnetic_order": "none"}, "notes_on_the_results": {"notes": ["The remaining notes are on the crystal's structure and ground state.", "The crystal's relaxation moved far from the starting structure.", "Another structure of this formula, one from the Materials Project in space group C2, lies 60 meV per atom below the crystal."]}, "run_times": {"this_property": ["Our DFT code, r²SCAN single point with density of states (28 atoms, 60 k-points, 490-point k-mesh for the density of states): 2.7 min on 16 vCPUs (AMD EPYC)."]}}